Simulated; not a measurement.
{"formula": "Ca2Sc4As3O2", "space_group": "I4/mmm", "property": "electric field gradients and quadrupole couplings", "method": {"name": "r²SCAN", "program": "dft", "known_error": "In our tests on 74 crystals, 83 quadrupole couplings of various elements lay typically 10% from the measured ones, and within 25% four times in five, though small ones can be far off."}, "notes": ["The gradients are for atoms at rest. Vzz is the tensor's principal value of largest size. A coupling is the size of eQVzz/h, for the isotope's tabulated quadrupole moment Q (Stone, IAEA, INDC(NDS)-0833, 2021). A site's number counts its element's sites in the structure's order."], "caution": "Some of these results are doubtful; see the notes after them.", "values": {"sites": {"Ca": {"Vzz_1e21_V_per_m2": -1.87, "asymmetry": 0.0, "isotope": "43Ca", "quadrupole_coupling_size_MHz": 1.85, "highest_NQR_line_MHz": 0.396}, "Sc": {"Vzz_1e21_V_per_m2": -4.77, "asymmetry": 0.66, "isotope": "45Sc", "quadrupole_coupling_size_MHz": 25.4, "highest_NQR_line_MHz": 5.18}, "As1": {"Vzz_1e21_V_per_m2": 0.53, "asymmetry": 0.0, "Vzz_axis": "along c", "isotope": "75As", "quadrupole_coupling_size_MHz": 3.97, "highest_NQR_line_MHz": 1.98}, "As2": {"Vzz_1e21_V_per_m2": 1.12, "asymmetry": 0.0, "Vzz_axis": "along c (towards a neighbouring Ca)", "isotope": "75As", "quadrupole_coupling_size_MHz": 8.45, "highest_NQR_line_MHz": 4.23}, "O": {"Vzz_1e21_V_per_m2": -0.08, "asymmetry": 0.0, "isotope": "17O", "quadrupole_coupling_size_MHz": 0.052, "highest_NQR_line_MHz": 0.015}}}, "structure": {"cell": {"a": 4.264, "c": 22.724}, "sites": [["Ca", "4e", 0, 0, 0.3043], ["Sc", "8g", 0, 0.5, 0.0787], ["As", "2a", 0, 0, 0], ["As", "4e", 0, 0, 0.1692], ["O", "4e", 0, 0, 0.4106]], "relaxed_in": "r²SCAN", "starting_structure": "a calculated one from the Alexandria database"}, "ground_state": {"method": "r²SCAN", "program": "dft", "energy_above_hull_meV_per_atom": 21, "magnetic_order": "none"}, "notes_on_the_results": {"notes": ["At As1, a coarser mesh of k-points changes the gradient by 7%.", "By Löwdin's projections, As1's p orbital along the axis of Vzz holds 1.37 electrons, and the two across it 1.43 each on average; As2's p orbital along the axis of Vzz holds 1.42 electrons, and the two across it 1.43 each on average. These counts move charge from anions to cations, so they compare only between sites with like neighbours, and to about 0.03 electron. In our tests an imbalance of under 0.2 electron followed the gradient poorly.", "At Ca, Sc and O, a coarser mesh of k-points may change the gradient by up to a quarter, or by 0.04 × 10²¹ V/m² where it is small."]}, "run_times": {"this_property": ["r²SCAN single point with electric field gradients (11 atoms, 1,125 k-points): 11 s on 16 vCPUs (AMD EPYC).", "r²SCAN single point with electric field gradients (11 atoms, 512 k-points): 22 s on 4 vCPUs (AMD EPYC).", "r²SCAN single point (11 atoms, 512 k-points): 30 s on 4 vCPUs (AMD EPYC).", "Together these used 6.4 vCPU-minutes."]}}